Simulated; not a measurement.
{"reaction": "Fe(iPr-amd)3 + H2O → Fe(OH)(iPr-amd)2 + HiPr-amd", "what": "Exchange of iPr-amd in tris(N,N'-diisopropylacetamidinato)iron with H2O, in the gas", "ligands": {"iPr-amd": "N,N'-diisopropylacetamidinato", "OH": "hydroxo"}, "about": "Each species is calculated as one uncharged molecule in vacuum, in its lowest form found, whatever its form in a real solid, liquid or vapour. Molecules are chosen to fill series, and some have never been made.", "series": ["Exchange of iPr-amd in M(iPr-amd)3 with H2O, in the gas", "Exchange of X in FeX3 with H2O, in the gas"], "method": {"program": "The DFT code, in Gaussian basis sets, with all electrons and scalar relativity (X2C).", "structures": "Shapes, conformers and spins were searched with the learned potential OrbMol-v2. The lowest few of each spin were then relaxed in PBE0-D3(BJ), which also gave the harmonic vibrations. That used x2c-TZVPPall on C and H, and the energies' basis on other atoms.", "energies": "Single points on those structures, each with a search for lower electronic states, in x2c-TZVPPall (quadruple zeta from K on) with added diffuse functions, and with no counterpoise correction. Open shells are unrestricted, and so is a singlet where that lowers it. Each species has the spin that is lowest in ωB97M-V, which is the main method. ωB97M(2) is a double hybrid. Its second-order term can fail badly for a partly filled d shell, above all in the first row.", "thermal_terms": "An ideal gas at 1 bar, of rigid rotors with PBE0-D3(BJ)'s unscaled harmonic vibrations. The entropy of modes under about 100 cm⁻¹ is damped by Grimme's formula. Only one conformer counts, so entropies and free energies of floppy molecules are rough. All the methods share these terms, and the spin–orbit shift.", "charges_and_bond_orders": "Intrinsic charges and spin populations come from the DFT code's own form of intrinsic atomic orbitals, and bond orders are Wiberg–Mayer indices in similar orbitals.", "spin_orbit_coupling": "Only degenerate radicals' first-order lowering is counted, from their PBE0 orbitals, or for a free atom from the DFT code's built-in PBE atom."}, "check_against_measurements": "This reaction counts as unchecked, as the check had too few cases like it. On 30 measured exchange enthalpies (nearly all the mean, per ligand, of replacing all of a centre's halides, methyls or hydrides with HF or water), ωB97M-V is off by a mean of 5 kJ/mol (11%), and passes the marks that were set beforehand.", "check_of_the_search": "Of 139 random reactions that were searched again, with 2.5 times the effort and other random starts, 0 of 263 species and 2 of 32 saddles came out over 4 kJ/mol lower. The largest fall in a barrier was 41 kJ/mol (13%). The reaction enthalpies moved by a mean of 0.1 kJ/mol (0.04%). That leaves out 1 whose repeat hadn't ended.", "doubts": ["Some of these results are doubtful; see the notes after them."], "products_less_reactants": {"enthalpy_at_298_K_kJ_per_mol": {"ωB97M-V": 22.5, "PBE0-D3(BJ)": 4.0, "r²SCAN-D4": 7.6, "ωB97M(2)": 19.3}, "agreement": "The 4 values agree on its sign. They span 18 kJ/mol, or 82% of ωB97M-V's.", "its_parts_kJ_per_mol": {"ωB97M-V electronic energy": 22.4, "spin–orbit shift": 0.0, "PBE0-D3(BJ) zero-point energy": 2.3, "heating to 298 K": -2.2}, "PBE0-D3(BJ)_entropy_at_298_K_J_per_mol_K": 97, "ωB97M-V_Gibbs_energy_at_1_bar_kJ_per_mol": {"298 K": -7, "500 K": -26, "700 K": -45}, "D3(BJ)_dispersion's_part_of_PBE0's_value_kJ_per_mol": 50.7}, "barrier": {"path": "One step, in the reactant's spin, in which one molecule of the co-reactant binds to the centre, and passes a hydrogen to the leaving ligand's donor atom. No other mechanism was searched, and one may be faster. Any complex of the two reactants isn't calculated here. Where a Lewis acid meets a base such as NH3 or H2O, the barrier from their complex can be higher by 100 kJ/mol or more.", "search": "It's the lowest found in 48 tries with the learned potential OrbMol-v2, refined in PBE0-D3(BJ). Only the potential's own saddle, which lies close by, was followed downhill to both sides.", "check_against_measurements": "This kind of step is unchecked, as the check had no such case. A check on 9 measured activation energies (of β-hydride elimination from alkyls of B, Al and Ga, and of the decay of SiH4, Si2H6 and GeH4) missed its marks, as only 5 gave a saddle in PBE0. With ωB97M-V added for such saddles, 9 of the same cases give one, and ωB97M-V is off by a mean of 10 kJ/mol (6.3%), and most on Si2H6, whose saddle lies under its products. Its changes between like molecules are 83% off, and too few are clear for a verdict.", "from_the_separate_reactants_to_the_saddle_without_tunnelling": {"enthalpy_at_298_K_kJ_per_mol": {"ωB97M-V": 40.6, "PBE0-D3(BJ)": 14.4, "r²SCAN-D4": 8.8, "ωB97M(2)": 35.2}, "agreement": "The 4 values agree on its sign. They span 32 kJ/mol, or 78% of ωB97M-V's.", "its_parts_kJ_per_mol": {"ωB97M-V electronic energy": 44.8, "spin–orbit shift": 0.0, "PBE0-D3(BJ) zero-point energy": 4.3, "heating to 298 K": -8.5}, "PBE0-D3(BJ)_entropy_at_298_K_J_per_mol_K": -172, "ωB97M-V_Gibbs_energy_at_1_bar_kJ_per_mol": {"298 K": 92, "500 K": 126, "700 K": 161}, "D3(BJ)_dispersion's_part_of_PBE0's_value_kJ_per_mol": -13.5}, "saddle_in_PBE0-D3(BJ)": {"imaginary_wavenumber_cm⁻¹": 969, "breaking": [{"bond": "O–H", "length_Å": 1.216, "order": 0.41}, {"bond": "Fe–N", "length_Å": 2.929, "order": 0.04}], "forming": [{"bond": "N–H", "length_Å": 1.262, "order": 0.45}, {"bond": "Fe–O", "length_Å": 1.949, "order": 0.44}], "moving_hydrogen's_intrinsic_charge_e": 0.32, "centre's_intrinsic_charge_e": 1.67, "atoms_Å": "Fe 0.000 0.000 0.000; C -2.195 -2.871 -0.492; C -2.776 -1.464 -0.464; C -3.055 -0.959 -1.871; N -1.891 -0.553 0.234; C -2.177 -0.005 1.419; C -3.431 -0.377 2.156; N -1.253 0.807 1.869; C -1.338 1.352 3.213; C -2.331 2.507 3.327; C 0.033 1.804 3.688; H -1.217 -2.856 -0.977; H -2.072 -3.263 0.521; H -2.851 -3.550 -1.041; H -3.734 -1.503 0.065; H -3.746 -1.628 -2.390; H -3.492 0.041 -1.842; H -2.128 -0.897 -2.439; H -3.542 -1.462 2.191; H -4.308 0.025 1.643; H -3.432 0.001 3.174; H -1.667 0.568 3.911; H -3.327 2.220 2.988; H -2.408 2.842 4.365; H -2.006 3.355 2.723; H -0.007 2.088 4.742; H 0.773 1.011 3.571; H 0.373 2.670 3.119; C 4.433 -1.449 -2.344; C 3.909 -0.196 -1.655; C 3.527 0.870 -2.672; N 2.751 -0.525 -0.859; C 2.741 -0.674 0.435; C 4.025 -0.603 1.216; N 1.551 -0.829 1.049; C 1.533 -1.723 2.212; C 2.080 -3.096 1.832; C 0.140 -1.900 2.780; H 3.655 -1.880 -2.977; H 4.726 -2.205 -1.613; H 5.298 -1.218 -2.968; H 4.703 0.209 -1.019; H 2.710 0.515 -3.304; H 4.377 1.119 -3.309; H 3.186 1.778 -2.172; H 4.410 0.418 1.159; H 3.884 -0.844 2.264; H 4.786 -1.265 0.801; H 2.154 -1.307 3.018; H 1.457 -3.530 1.047; H 2.073 -3.768 2.693; H 3.102 -3.046 1.454; H -0.539 -2.276 2.012; H 0.172 -2.630 3.590; H -0.262 -0.971 3.169; C 1.900 2.536 0.716; C 0.832 2.914 -0.298; C -0.305 3.694 0.346; N 0.332 1.733 -1.002; C 0.070 1.864 -2.329; C 0.226 3.223 -2.979; N -0.279 0.829 -3.029; C -0.522 0.885 -4.452; C -0.198 -0.478 -5.046; C -1.968 1.267 -4.758; H 2.764 2.104 0.211; H 2.229 3.420 1.265; H 1.533 1.809 1.440; H 1.334 3.571 -1.011; H 0.068 4.555 0.907; H -1.009 4.056 -0.406; H -0.854 3.035 1.015; H -0.284 3.256 -3.936; H -0.178 4.019 -2.358; H 1.281 3.444 -3.157; H 0.137 1.612 -4.945; H 0.841 -0.748 -4.852; H -0.830 -1.248 -4.597; H -0.362 -0.483 -6.125; H -2.647 0.533 -4.321; H -2.220 2.242 -4.337; H -2.144 1.301 -5.835; O 0.465 -1.127 -1.521; H 1.639 -0.857 -1.357; H 0.140 -0.518 -2.263"}}, "rates": {"method": "Transition-state theory for this one path, with no tunnelling or recrossing, for a free precursor molecule in 100 Pa of the co-reactant. It's capped where the step or its reverse would outrun the collisions of hard spheres 5 Å across. Where the two bind by over about 90 kJ/mol, most of the precursor can be held as their complex, and reacts more slowly than this. It's the forward rate alone, in the high-pressure limit, so a small molecule at a reactor's pressure can be far slower, and a surface far faster. The rates aren't checked against measurements, and an error of 10 kJ/mol changes one 8-fold at 300 °C. The methods share their entropies, whose error can be tenfold too, and isn't in the spread.", "200 °C": {"log10_of_the_rate_per_s": {"ωB97M-V": -3.5, "PBE0-D3(BJ)": -0.6, "r²SCAN-D4": 0.1, "ωB97M(2)": -2.9}, "spread_across_methods_in_powers_of_ten": 3.5, "in_ωB97M-V": {"set_by": "the saddle", "ΔH_kJ_per_mol": 39, "log10_of_the_prefactor_of_exp(−ΔH/RT)_per_s": 0.8}}, "300 °C": {"log10_of_the_rate_per_s": {"ωB97M-V": -2.6, "PBE0-D3(BJ)": -0.2, "r²SCAN-D4": 0.3, "ωB97M(2)": -2.1}, "spread_across_methods_in_powers_of_ten": 2.9, "in_ωB97M-V": {"set_by": "the saddle", "ΔH_kJ_per_mol": 38, "log10_of_the_prefactor_of_exp(−ΔH/RT)_per_s": 0.9}}, "400 °C": {"log10_of_the_rate_per_s": {"ωB97M-V": -2.0, "PBE0-D3(BJ)": 0.0, "r²SCAN-D4": 0.5, "ωB97M(2)": -1.6}, "spread_across_methods_in_powers_of_ten": 2.5, "in_ωB97M-V": {"set_by": "the saddle", "ΔH_kJ_per_mol": 39, "log10_of_the_prefactor_of_exp(−ΔH/RT)_per_s": 1.0}}}, "species": [{"species": "Fe(iPr-amd)3", "name": "tris(N,N'-diisopropylacetamidinato)iron", "formula": "C24H51FeN6", "spin": "sextet", "⟨S²⟩_in_ωB97M-V": 8.757, "spins_tried": ["doublet", "quartet", "sextet"], "electronic_energies_of_other_low_spins_over_this_one_kJ_per_mol": {"doublet": {"ωB97M-V": 16.3, "PBE0-D3(BJ)": 44.1, "r²SCAN-D4": 14.6, "ωB97M(2)": -45.3}, "quartet": {"ωB97M-V": 46.5, "PBE0-D3(BJ)": 56.6, "r²SCAN-D4": 51.8, "ωB97M(2)": 24.0}}, "starts_relaxed": {"by the learned potential": 190, "by DFT, until clearly higher": 6}, "in_PBE0-D3(BJ)": {"bonds_to_the_centre": [{"ligand": "iPr-amd", "count": 1, "binds": "by 2 of its 2 possible donor atoms", "distances_Å": {"Fe–N": [2.088, 2.132]}, "sum_of_those_bonds'_orders": 0.67, "ligand's_intrinsic_charge_e": -0.56}, {"ligand": "iPr-amd", "count": 1, "binds": "by 2 of its 2 possible donor atoms", "distances_Å": {"Fe–N": [2.092, 2.122]}, "sum_of_those_bonds'_orders": 0.67, "ligand's_intrinsic_charge_e": -0.56}, {"ligand": "iPr-amd", "count": 1, "binds": "by 2 of its 2 possible donor atoms", "distances_Å": {"Fe–N": [2.11, 2.13]}, "sum_of_those_bonds'_orders": 0.66, "ligand's_intrinsic_charge_e": -0.58}], "angles_degrees": {"N–Fe–N": [63, 94, 97, 98, 99, 100, 101, 109, 153, 161, 162]}, "centre's_charge_e": {"intrinsic": 1.71, "Bader": 1.8}, "centre's_intrinsic_spin_population": 4.22, "dipole_moment_D": 0.16, "highest_filled_level_eV": -5.18, "orbital_gap_eV": 3.58, "zero_point_energy_kJ_per_mol": 1927.7, "entropy_at_298_K_J_per_mol_K": 973, "strongest_harmonic_infrared_bands_[cm⁻¹,km/mol]": [[1252, 290], [1545, 240], [1572, 361], [1579, 869], [3130, 360]], "atoms_Å": "Fe 0.000 0.000 0.000; C -3.615 -2.356 0.825; C -3.252 -0.956 0.339; C -3.370 -0.871 -1.172; N -1.920 -0.560 0.738; C -1.648 -0.038 1.922; C -2.619 0.023 3.063; N -0.422 0.449 1.995; C 0.180 0.951 3.204; C 0.680 2.373 2.988; C 1.314 0.040 3.657; H -2.943 -3.096 0.388; H -3.534 -2.436 1.910; H -4.638 -2.612 0.539; H -3.987 -0.254 0.760; H -4.376 -1.144 -1.498; H -3.150 0.139 -1.518; H -2.657 -1.546 -1.646; H -2.299 -0.647 3.864; H -3.620 -0.269 2.759; H -2.663 1.032 3.477; H -0.564 0.979 4.008; H -0.148 3.051 2.778; H 1.212 2.741 3.868; H 1.360 2.399 2.135; H 1.796 0.433 4.556; H 0.939 -0.960 3.875; H 2.061 -0.041 2.867; C 2.824 2.103 -0.987; C 3.272 0.871 -0.222; C 4.062 1.271 1.020; N 2.119 0.060 0.095; C 2.182 -1.250 0.270; C 3.460 -2.031 0.365; N 0.990 -1.812 0.335; C 0.761 -3.200 0.651; C -0.077 -3.854 -0.438; C 0.087 -3.336 2.010; H 2.148 2.702 -0.376; H 2.286 1.819 -1.892; H 3.681 2.720 -1.264; H 3.948 0.309 -0.883; H 3.445 1.879 1.683; H 4.945 1.855 0.746; H 4.393 0.397 1.584; H 4.326 -1.419 0.127; H 3.587 -2.419 1.378; H 3.440 -2.884 -0.314; H 1.718 -3.734 0.700; H -0.999 -3.289 -0.581; H -0.337 -4.881 -0.171; H 0.457 -3.872 -1.388; H -0.856 -2.787 2.012; H -0.117 -4.384 2.243; H 0.721 -2.925 2.797; C -0.357 4.113 -0.405; C -1.365 3.014 -0.720; C -2.397 2.894 0.392; N -0.707 1.748 -0.947; C -0.563 1.228 -2.155; C -0.966 1.960 -3.402; N -0.060 0.007 -2.129; C 0.354 -0.719 -3.307; C 1.693 -1.401 -3.068; C -0.700 -1.729 -3.742; H 0.357 4.233 -1.221; H -0.860 5.069 -0.242; H 0.202 3.863 0.498; H -1.905 3.315 -1.626; H -2.906 3.848 0.548; H -3.143 2.137 0.149; H -1.913 2.602 1.324; H -0.681 1.426 -4.304; H -2.051 2.085 -3.419; H -0.522 2.956 -3.429; H 0.505 -0.019 -4.138; H 2.456 -0.670 -2.800; H 1.611 -2.118 -2.252; H 2.017 -1.930 -3.967; H -0.874 -2.458 -2.949; H -1.648 -1.234 -3.960; H -0.379 -2.268 -4.637"}}, {"species": "H2O", "name": "water", "formula": "H2O", "smiles": "O", "spin": "singlet"}, {"species": "Fe(OH)(iPr-amd)2", "name": "bis(N,N'-diisopropylacetamidinato)(hydroxo)iron", "formula": "C16H35FeN4O", "spin": "sextet", "⟨S²⟩_in_ωB97M-V": 8.758, "spins_tried": ["doublet", "quartet", "sextet"], "electronic_energies_of_other_low_spins_over_this_one_kJ_per_mol": {"quartet": {"ωB97M-V": 30.8, "PBE0-D3(BJ)": 42.3, "r²SCAN-D4": 19.1, "ωB97M(2)": 4.7}}, "starts_relaxed": {"by the learned potential": 186, "by DFT, until clearly higher": 6}, "in_PBE0-D3(BJ)": {"bonds_to_the_centre": [{"ligand": "OH", "count": 1, "distances_Å": {"Fe–O": 1.835}, "bond_order": 0.65, "relaxed_force_constant_N_per_m": 283, "ligand's_intrinsic_charge_e": -0.62}, {"ligand": "iPr-amd", "count": 1, "binds": "by 2 of its 2 possible donor atoms", "distances_Å": {"Fe–N": [2.026, 2.153]}, "sum_of_those_bonds'_orders": 0.69, "ligand's_intrinsic_charge_e": -0.56}, {"ligand": "iPr-amd", "count": 1, "binds": "by 2 of its 2 possible donor atoms", "distances_Å": {"Fe–N": [2.048, 2.086]}, "sum_of_those_bonds'_orders": 0.73, "ligand's_intrinsic_charge_e": -0.53}], "angles_degrees": {"N–Fe–N": [63, 64, 104, 107, 112, 163], "N–Fe–O": [97, 100, 123, 125]}, "centre's_charge_e": {"intrinsic": 1.71, "Bader": 1.79}, "centre's_intrinsic_spin_population": 4.18, "dipole_moment_D": 2.94, "highest_filled_level_eV": -5.59, "orbital_gap_eV": 3.78, "zero_point_energy_kJ_per_mol": 1317.2, "entropy_at_298_K_J_per_mol_K": 792, "strongest_harmonic_infrared_bands_[cm⁻¹,km/mol]": [[609, 212], [1261, 179], [1563, 222], [1580, 690], [3130, 306]], "atoms_Å": "Fe 0.000 0.000 0.000; O 1.720 -0.242 0.592; H 2.049 0.370 1.250; C 0.217 1.270 3.516; C -0.671 2.126 2.627; C -2.096 2.170 3.170; N -0.621 1.619 1.276; C -0.837 2.358 0.206; C -1.278 3.790 0.228; N -0.626 1.692 -0.923; C -0.856 2.228 -2.242; C 0.461 2.614 -2.905; C -1.625 1.217 -3.078; H 1.258 1.323 3.196; H 0.163 1.603 4.554; H -0.093 0.224 3.473; H -0.269 3.148 2.659; H -2.741 2.782 2.537; H -2.522 1.166 3.206; H -2.115 2.586 4.180; H -0.679 4.390 -0.458; H -2.318 3.862 -0.095; H -1.204 4.218 1.224; H -1.473 3.132 -2.164; H 1.111 1.741 -2.984; H 0.294 3.013 -3.908; H 0.986 3.368 -2.316; H -1.792 1.592 -4.090; H -1.070 0.279 -3.136; H -2.593 1.002 -2.622; C 1.778 -1.181 -3.021; C 0.948 -2.210 -2.275; C 1.844 -3.129 -1.451; N 0.002 -1.522 -1.426; C -1.043 -2.095 -0.856; C -1.657 -3.386 -1.303; N -1.499 -1.385 0.165; C -2.742 -1.637 0.850; C -2.483 -1.847 2.334; C -3.711 -0.486 0.609; H 2.306 -0.545 -2.307; H 2.517 -1.669 -3.660; H 1.147 -0.550 -3.648; H 0.413 -2.814 -3.022; H 2.585 -3.624 -2.082; H 1.257 -3.899 -0.945; H 2.359 -2.542 -0.688; H -1.716 -4.092 -0.472; H -1.085 -3.842 -2.107; H -2.674 -3.213 -1.660; H -3.198 -2.553 0.457; H -3.415 -2.018 2.877; H -1.823 -2.702 2.494; H -1.995 -0.967 2.756; H -3.266 0.449 0.953; H -4.652 -0.643 1.141; H -3.927 -0.384 -0.456"}}, {"species": "HiPr-amd", "name": "N,N'-diisopropylacetamidine", "formula": "C8H18N2", "smiles": "CC(=NC(C)C)NC(C)C", "spin": "singlet"}], "notes_on_the_results": {"doubts": ["The methods disagree on the spin of Fe(iPr-amd)3: the doublet is lower in ωB97M(2). Every value is for the sextet."]}, "run_times": ["search over shapes, conformers and spins, with the learned potential OrbMol-v2, 4 runs (3 to 82 atoms): 13 to 4,966 s each on 4 vCPUs (AMD EPYC, Intel Xeon).", "PBE0-D3(BJ) relaxations and vibrations, in the DFT code (82 atoms): 822 s on one H200.", "single points in four functionals, with PBE0's charges and bond orders, in the DFT code, 4 runs (82 to 85 atoms): 105 to 164 s each on one H200.", "PBE0-D3(BJ) relaxations and vibrations, in the DFT code (3 atoms): 7 s on 4 vCPUs (AMD EPYC).", "single points in four functionals, with PBE0's charges and bond orders, in the DFT code (3 atoms): 13 s on 4 vCPUs (AMD EPYC).", "PBE0-D3(BJ) relaxations and vibrations, in the DFT code (57 atoms): 6,018 s on 32 vCPUs (AMD EPYC).", "single points in four functionals, with PBE0's charges and bond orders, in the DFT code, 2 runs (57 atoms): 792 to 975 s each on 32 vCPUs (AMD EPYC, Intel Xeon).", "PBE0-D3(BJ) relaxations and vibrations, in the DFT code (28 atoms): 95 s on 16 vCPUs (AMD EPYC).", "single points in four functionals, with PBE0's charges and bond orders, in the DFT code (28 atoms): 60 s on 16 vCPUs (AMD EPYC).", "search for the saddle point, with the learned potential OrbMol-v2 (85 atoms): 5,842 s on 4 vCPUs (Intel Xeon).", "PBE0-D3(BJ) saddle search and vibrations, in the DFT code (85 atoms): 126 s on one H200."]}